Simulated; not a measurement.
{"formula": "SrAl3", "space_group": "P6_3/mmc", "property": "orbital make-up of the electronic states", "method": {"name": "r²SCAN, with Löwdin's projections of the states", "program": "our DFT code", "known_error": "In our tests on 61 crystals, our DFT code and VASP agreed within 0.05 eV on a centre and 1 point on a share nine times in ten, but another choice of orbitals often changes a share by 10 to 60% of itself, and typically moves a centre by 0.1 eV, or by 0.3 for an early metal's d and 0.7 for a metal's p."}, "notes": ["Our DFT code projects the states on free atoms' orbitals, made orthogonal by Löwdin's method, and our own script averages over energy, so counts and shares are approximate.", "A shell's centre is the mean energy of the middle 80% of its filled states, over all its element's atoms, and its marks are the means around their 10% and 90% points. Its count includes its share of the bonds, so a formally empty shell has one too.", "Energies are from the Fermi level, and states are counted down to −17 eV. A shell may have gaps between its marks, so its centre is a mean and needn't be a level. Weight in a distant band can pull a mark far out, and the centre too.", "Densities of states are of both spins, and are converged to about 5%, except beside narrow peaks and in dips. Those at the Fermi level are averaged over about 0.1 eV, so beside a steep edge they take in its tail.", "The rest of the states lies in shells that aren't named, such as most elements' outer s, or in no orbital, as between the atoms. Most metals' empty p shells aren't projected on, so their neighbours' counts and shares take in part of that weight.", "The empty d shell of Sr is projected on for the shares, and not for the counts.", "The d shell of Sr is wide enough to take in part of the neighbours' states, so its weight at the Fermi level can be too high."], "values": {"filled_shells": {"Al 3p": {"electrons_per_atom": 2.3, "centre_eV": -2.59, "lower_mark_eV": -6.7, "upper_mark_eV": -0.3}}, "states_at_the_fermi_level_per_eV_per_atom": 0.63, "mean_states_per_eV_per_atom_in_ranges_from_the_fermi_level": {"−1.5 to 0 eV": 0.54, "−0.3 to 0 eV": 0.67, "0 to 0.3 eV": 0.46, "0 to 1.5 eV": 0.3}, "shares_at_the_fermi_level_percent": {"Al 3p": 62, "Sr 4d": 28, "the rest": 10}, "states_at_the_fermi_level_per_eV_per_atom_of_its_element": {"Sr 4d": 0.7, "Al 3p": 0.52}}, "structure": {"cell": {"a": 7.03, "c": 4.543}, "sites": [["Sr", "2c", "1/3", "2/3", 0.25], ["Al", "6h", 0.869, 0.738, 0.25]], "relaxed_in": "r²SCAN", "starting_structure": "a calculated one from the Open Quantum Materials Database"}, "ground_state": {"method": "r²SCAN", "program": "our DFT code", "energy_above_hull_meV_per_atom": 86, "magnetic_order": "none"}, "notes_on_the_results": {"notes": ["Within 1.5 eV of the Fermi level the density of states, per eV and atom and averaged over about 0.1 eV, is highest (0.69) at −0.35 eV. It stays above half of that from −2.68 to +0.23 eV, which reaches beyond those 1.5 eV. Within 1.5 eV of the Fermi level it is lowest (0.21) at +1.20 eV.", "The remaining notes are on the crystal's structure and ground state.", "Another structure of this formula, one from Alexandria in space group P6_3/mmc too but with its atoms arranged differently, lies 41 meV per atom below the crystal."]}, "run_times": {"this_property": ["Our DFT code, r²SCAN single point with density of states, 2 runs (8 atoms, 288 k-points, 1,815-point k-mesh for the density of states): 25 to 35 s each on 4 vCPUs (Intel Xeon).", "Of these, the runs added for the analysis of the shells (methods run: r²SCAN) used 1.7 vCPU-minutes.", "Of these, the runs added for the analysis of the Fermi level (methods run: r²SCAN) used 2.3 vCPU-minutes.", "A calculation may also rest on runs that weren't added for it."]}}